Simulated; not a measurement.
{"formula": "AcBrClF", "space_group": "R3m", "property": "one free layer's structure and bands, and the energy to peel it off the crystal", "method": {"name": "r²SCAN+rVV10, with HSE06 for the gap that is marked so", "program": "dft", "known_error": "In our tests its exfoliation energies lay within the wide scatter of measurements for three crystals and 35% under the one measurement for a fourth, the gaps of 11 monolayers were on average a fifth narrower than tunnelling spectra give on a substrate (which itself narrows them), and the ionisation energies of three dichalcogenides were within 0.15 eV of the usual values on a substrate, so that with the narrow gaps their affinities came out 0.4 to 0.6 eV too large, while wide-gap BN's ionisation energy was 1.5 eV too small. Those tests were all without HSE06."}, "notes": ["The layer is polar, so its ionisation energies and affinities are for its lower face and then its upper one, by the heights in its structure.", "The layer's other figures leave out spin–orbit coupling.", "The shortest contact between the crystal's layers is Br–Cl.", "The layer was relaxed with about 14 Å of vacuum between its images, keeping its symmetry, and wasn't tested for distortions or unstable vibrations. Its cell is converged to about 0.3% by its stress, with any steps made between relaxations in fixed cells.", "The space group and the ground state are the bulk crystal's, as are the sizes of the errors in the later notes, though their warnings about the method hold for the layer too.", "The remaining notes are on the crystal's structure and ground state.", "The gap of a halide in r²SCAN+rVV10 is typically 25 to 35% too narrow, by our tests."], "caution": "Some of these results are doubtful; see the notes after them.", "structure": {"free_layer": {"layer_group_in_its_standard_setting": "p3m1", "cell": {"a": 4.336, "b": 4.336, "gamma": 120.0}, "columns": ["element", "x", "y", "height_Å"], "atoms": [["Ac", 0.0, 0.0, 0.117], ["Br", 0.3333, 0.6667, -1.897], ["Cl", 0.3333, 0.6667, 1.897], ["F", 0.6667, 0.3333, 0.131]], "relaxed_in": "r²SCAN+rVV10"}, "bulk_crystal": {"cell": {"a": 4.347, "c": 19.755}, "sites": [["Ac", "3a", 0, 0, 0], ["Br", "3a", 0, 0, 0.231], ["Cl", "3a", 0, 0, 0.4215], ["F", "3a", 0, 0, 0.6664]], "relaxed_in": "r²SCAN+rVV10", "starting_structure": "a calculated one from the Alexandria database"}}, "values": {"exfoliation_energy_meV_per_Å2": 11.3, "exfoliation_energy_meV_per_atom": 46, "layer_band_gap_eV": 5.44, "layer_gap_is_direct": true, "layer_valence_top_at": "Γ", "layer_conduction_bottom_at": "Γ", "layer_band_gap_hse06_eV": 6.1, "layer_band_gap_with_spin_orbit_eV": 5.26, "layer_ionisation_energy_eV": [8.22, 7.99], "layer_electron_affinity_eV": [2.78, 2.55], "layer_step_in_vacuum_level_eV": 0.23, "layer_magnetic_order": "none", "layer_thickness_between_outermost_nuclei_Å": 3.79, "layer_strain_when_freed_percent": -0.3, "layer_spacing_in_the_crystal_Å": 6.59, "shortest_contact_between_layers_Å": 3.78}, "ground_state": {"method": "r²SCAN+rVV10", "program": "dft", "energy_above_hull_meV_per_atom": 30, "magnetic_order": "none"}, "notes_on_the_results": {"notes": ["Where the edges lie is less sure than the gap, since other valleys may come close.", "In HSE06, by the DFT code, at the same positions and without spin–orbit coupling or a dipole correction, the layer's gap is 6.10 eV, direct or nearly so. The crystal's gap in HSE06 is 5.72 eV.", "In the DFT code's r²SCAN+rVV10, with no dipole correction, the layer's gap is 5.26 eV with spin–orbit coupling and 5.44 eV without."]}, "run_times": {"this_property": ["r²SCAN+rVV10 single point, 8 runs (4 atoms): from 19 s (36 k-points, cell with vacuum) to 34 s (180 k-points) on 4 vCPUs (Intel Xeon), summing to 3.7 min.", "r²SCAN+rVV10 relaxation in a fixed cell, 3 runs (4 atoms, 36 k-points, cell with vacuum): from 68 s to 72 s (both of those: 4 steps) on 4 vCPUs (Intel Xeon), summing to 3.5 min.", "r²SCAN+rVV10 single point with band energies, 4 runs (4 atoms, 36 k-points, cell with vacuum): from 21 s (bands at 8 k-points) to 45 s (bands at 50 k-points) on 4 vCPUs (Intel Xeon), summing to 2.2 min.", "HSE06 single point (4 atoms, 36 k-points, cell with vacuum): 7 s on 16 vCPUs (AMD EPYC).", "HSE06 single point with band energies (4 atoms, 49 k-points, bands at 1 k-point): 6 s on 16 vCPUs (AMD EPYC).", "r²SCAN+rVV10+SOC single point with band energies (4 atoms, 36 k-points, bands at 7 k-points, cell with vacuum): 68 s on 4 vCPUs (Intel Xeon).", "r²SCAN+rVV10+SOC single point with band energies (4 atoms, 36 k-points, with a search for the band edges over many further k-points, cell with vacuum): 55 s on 16 vCPUs (Intel Xeon).", "Together these used 60 vCPU-minutes."]}}